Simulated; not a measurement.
{"formula": "KCu2HfBr8", "space_group": "P-1", "property": "refractive index and optical absorption", "method": {"name": "r²SCAN+rVV10 by independent particles, moved to HSE06's gap, without excitons, local fields, phonons or spin–orbit coupling", "program": "dft", "known_error": "We have no test on magnets, and in our tests on 54 other crystals with direct gaps over 1.2 eV, it missed the refractive index measured below the gap by 3% on average."}, "notes": ["The onsets share the error of HSE06's gap. We have no test on such magnets, and in our tests on 44 magnetic insulators of 3d metals HSE06 missed the measured gap by 0.7 eV on average.", "The remaining notes are on the crystal's structure and ground state.", "r²SCAN binds monovalent Cu in halides too weakly against divalent Cu and the metal, by 0.3 to 0.5 eV for each Cu atom in our tests against measurement. So it makes the real CuCl, CuBr and CuI unstable, and halides with less Cu too stable.", "Without a U, the gap in r²SCAN+rVV10 of a compound with moments on an open d shell can be several times too narrow.", "r²SCAN+rVV10 can choose the wrong magnetic order, or give one to a crystal that really has none."], "caution": "Some of these results are doubtful; see the notes after them.", "values": {"refractive_index_at_long_wavelengths": 2.25, "electronic_permittivity": 5.05, "refractive_index_at_589_nm": 1.86, "refractive_index_at_589_nm_by_polarisation": {"at 27° from b": 1.5, "at 53° from a": 1.94, "at 38° from a": 2.09}, "birefringence_at_long_wavelengths": 0.476, "birefringence_at_589_nm": 0.592, "abbe_number": null, "onset_of_direct_absorption_at_1_per_μm_eV": 0.95, "onset_above_band_gap_eV": 0.02, "onset_of_direct_absorption_at_10_per_μm_eV": 1.0, "direct_absorption_at_589_nm_per_μm": 2.2, "efficiency_of_an_ideal_solar_cell_0.5_μm_thick_by_direct_absorption_percent": 27.3}, "structure": {"cell": {"a": 6.465, "b": 6.843, "c": 8.823, "alpha": 69.69, "beta": 80.46, "gamma": 81.45}, "sites": [["K", "1a", 0, 0, 0], ["Cu", "2i", 0.5218, 0.4776, 0.1812], ["Hf", "1g", 0, 0.5, 0.5], ["Br", "2i", 0.0922, 0.5042, 0.781], ["Br", "2i", 0.1447, 0.8554, 0.3551], ["Br", "2i", 0.3714, 0.2981, 0.4518], ["Br", "2i", 0.4857, 0.7779, 0.9504]], "relaxed_in": "r²SCAN+rVV10", "starting_structure": "a calculated one from the Alexandria database"}, "ground_state": {"method": "r²SCAN+rVV10", "program": "dft", "energy_above_hull_meV_per_atom": 47, "magnetic_order": "antiferromagnetic"}, "notes_on_the_results": {"notes": ["Every transition is moved up by 0.54 eV, which makes the least direct gap 0.95 eV, as in HSE06. That is also its band gap, to within 0.02 eV.", "The transition across r²SCAN+rVV10's least direct gap is weak: its Kane energy 2|p|²/m is 0.06 eV, as a mean over polarisations. No transition at that point up to 3.0 eV higher has a mean Kane energy of 1 eV. But absorption is strong just above that gap, so the transition across the least direct gap doesn't describe the edge.", "Some polarisation reaches 1 per μm at 0.95 eV, and at 1.26 eV all of them do, a spread of 0.31 eV. The first polarisation lies nearly perpendicular to the ab plane and the last at 38° from c, 15° apart. In between, the strongest absorption falls back to 0.85 per μm, at 1.19 eV.", "Up to 8 eV, the mean ε₂, smoothed by 0.1 eV, has peaks of 3.8 at 1.0 eV and 2.8 at 5.2 eV.", "Light of 589 nm lies above the direct gap, so the index there is the real part of a complex one, which we haven't tested and which can change fast with the wavelength. The mean index rises by 0.2500 from 656 to 486 nm, for an Abbe number of 3.4, which doesn't count, since the crystal absorbs at or near those wavelengths.", "Sunlight (AM1.5G) offers 51.7 mA/cm² above the band gap of 0.93 eV, of which a film 500 nm thick on a mirror, with no reflection at its front, absorbs 46.2. With only the radiative loss of a perfect absorber with that gap, a film's efficiency would be 27.3%. That is as uncertain as the absorption near the edge.", "The shift exceeds the gap that it corrects, so the strength of the absorption near the edge is uncertain. Where that absorption is strong, the index is uncertain too, even at long wavelengths. In a magnet one shift for all transitions is crude, and those within an ion's own shell, which colour many such crystals, are missing."]}, "run_times": {"this_property": ["HSE06 single point with band energies (24 atoms, 12 k-points, bands at 8 k-points, spin-polarised): 2.6 min on 32 vCPUs (Intel Xeon).", "PBEsol+U single point (24 atoms, 6 k-points, spin-polarised): 24 s on 4 vCPUs (Intel Xeon).", "HSE06 single point (24 atoms, 12 k-points, spin-polarised): 86 s on 32 vCPUs (Intel Xeon).", "r²SCAN+rVV10 single point with independent-particle optics (24 atoms, 60 k-points, 265 bands, k·p interpolation between the k-points, spin-polarised): 95 s on 16 vCPUs (AMD EPYC).", "r²SCAN+rVV10 single point with independent-particle optics (24 atoms, 60 k-points, 1 k-point for the optics, 41 empty bands, spin-polarised): 38 s on 16 vCPUs (AMD EPYC).", "Together these used 2.8 vCPU-hours."]}}